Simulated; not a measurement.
{"formula": "Cs2NaSnOF5", "space_group": "I4mm", "property": "refractive index and optical absorption", "method": {"name": "r²SCAN by independent particles, moved to HSE06's gap, without excitons, local fields, phonons or spin–orbit coupling", "program": "dft", "known_error": "In our tests on 54 crystals with direct gaps over 1.2 eV, it missed the refractive index measured below the gap by 3% on average, while Abbe numbers were about a quarter too high, and absorption near the edge was often only half the measured."}, "notes": ["The remaining notes are on the crystal's structure and ground state.", "The gap of a halide in r²SCAN is typically 25 to 35% too narrow, by our tests."], "values": {"refractive_index_at_long_wavelengths": 1.55, "electronic_permittivity": 2.4, "refractive_index_at_589_nm": 1.56, "refractive_index_at_589_nm_by_polarisation": {"across c": 1.55, "along c": 1.58}, "birefringence_at_long_wavelengths": 0.026, "birefringence_at_589_nm": 0.028, "abbe_number": 61, "onset_of_direct_absorption_at_1_per_μm_eV": 4.79, "onset_above_band_gap_eV": 0.16, "onset_of_direct_absorption_at_10_per_μm_eV": 7.38, "direct_absorption_at_589_nm_per_μm": 0, "efficiency_of_an_ideal_solar_cell_0.5_μm_thick_by_direct_absorption_percent": 0.0}, "structure": {"cell": {"a": 6.182, "c": 9.433}, "sites": [["Cs", "4b", 0, 0.5, 0], ["Na", "2a", 0, 0, 0.2097], ["Sn", "2a", 0, 0, 0.7689], ["O", "2a", 0, 0, 0.9706], ["F", "2a", 0, 0, 0.5562], ["F", "8c", 0.2338, 0.2338, 0.7449]], "relaxed_in": "r²SCAN", "starting_structure": "a calculated one from the Open Quantum Materials Database"}, "ground_state": {"method": "r²SCAN", "program": "dft", "energy_above_hull_meV_per_atom": 48, "magnetic_order": "none"}, "notes_on_the_results": {"notes": ["Every transition is moved up by 1.09 eV, which makes the least direct gap 4.62 eV, as in HSE06. That is also its band gap.", "The transition across r²SCAN's least direct gap, at Γ, is weak: its Kane energy 2|p|²/m is 0.53 eV, as a mean over polarisations (0.79 across c and 0.00 along c). That is summed over the 2 transitions within about 0.03 eV of the lowest. The first transition at that point whose mean Kane energy is 1 eV or more lies 1.60 eV higher.", "Some polarisation reaches 1 per μm at 4.69 eV, and at 6.13 eV all of them do, a spread of 1.44 eV. By axis, it is first reached at 4.69 eV across c and 6.13 eV along c.", "Up to 12 eV, the mean ε₂, smoothed by 0.1 eV, has peaks of 1.0 at 7.6 eV, 1.7 at 9.3 eV and 2.2 at 11.3 eV.", "The onsets share the error of HSE06's gap. In our tests on crystals other than halides to which it gave 4 to 6 eV, HSE06 missed 14 measured band gaps by 0.4 eV on average, nearly always too narrow, and 28 edges of absorption by as much, either way."]}, "run_times": {"this_property": ["HSE06 single point with band energies (10 atoms, 3×3×3 k-mesh, bands at 3 k-points): 13 s on 16 vCPUs (Intel Xeon).", "r²SCAN single point with independent-particle optics (10 atoms, 5×5×5 k-mesh, 78 bands, k·p interpolation between the k-points): 49 s on 4 vCPUs (Intel Xeon).", "r²SCAN single point with independent-particle optics (10 atoms, 5×5×5 k-mesh, 1 k-point for the optics, 20 empty bands): 20 s on 4 vCPUs (Intel Xeon).", "Together these used 8.1 vCPU-minutes."]}}